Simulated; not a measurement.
{"formula": "AgBi3O2(PO4)2", "space_group": "P1", "property": "point defect", "of": {"defect": "Ag on Bi's site", "site": ["Bi", "1a", 0.18, 0.5857, 0.072]}, "method": {"name": "HSE06 supercell at one k-point, with the atoms held where r²SCAN left them after a search in PBEsol, and corrected for its size", "program": "VASP 6.6.1, with our DFT code for the band gap and the permittivities, and pydefect 0.10.1 for the correction"}, "notes": ["The remaining notes are on the crystal's structure and ground state.", "r²SCAN puts Cu's and Ag's filled d levels too high, so such a compound's gap is typically 0.8 to 1.5 eV too narrow, and can close.", "With spin–orbit coupling a gap in r²SCAN is usually too narrow, so it needn't be nearer the real one than the gap without."], "caution": "Some of these results are doubtful; see the notes after them.", "structure": {"cell": {"a": 5.673, "b": 6.636, "c": 6.885, "alpha": 105.64, "beta": 109.56, "gamma": 99.34}, "sites": [["Ag", "1a", 0, 0, 0], ["Bi", "1a", 0.18, 0.5857, 0.072], ["Bi", "1a", 0.4304, 0.1922, 0.7336], ["Bi", "1a", 0.7499, 0.4104, 0.327], ["P", "1a", 0.3911, 0.6506, 0.6555], ["P", "1a", 0.8098, 0.9665, 0.4295], ["O", "1a", 0.2112, 0.6411, 0.4251], ["O", "1a", 0.2132, 0.5123, 0.7303], ["O", "1a", 0.3527, 0.3189, 0.064], ["O", "1a", 0.5036, 0.8876, 0.8157], ["O", "1a", 0.5965, 0.0818, 0.4408], ["O", "1a", 0.6054, 0.5406, 0.6436], ["O", "1a", 0.6696, 0.7254, 0.2754], ["O", "1a", 0.8249, 0.3502, 0.0138], ["O", "1a", 0.9751, 0.0839, 0.3334], ["O", "1a", 0.9912, 0.9746, 0.6555]], "relaxed_in": "r²SCAN", "starting_structure": "a guess, made by putting other elements into another crystal's structure, and relaxing or resizing it with learned potentials"}, "values": {"stable_charges": null, "transition_levels": null}, "ground_state": {"method": "r²SCAN", "program": "our DFT code", "energy_above_hull_meV_per_atom": 5, "magnetic_order": "none"}, "notes_on_the_results": {"notes": ["Charges from 0 to −4 were calculated, in a supercell of 80 atoms whose images lie 10.8 Å apart. There, at one mean-value k-point, away from Γ, VASP relaxed 19 defect structures with PBEsol, and then, with r²SCAN, the best at each charge that the defect held. A relaxation stops, often at its first step in the second functional, once it is predicted to gain under 4 meV more in the first or 8 meV in the second, and that gain is counted. One that runs out of steps may have up to 50 meV left. The size correction (after Kumagai and Oba) uses a static permittivity of 17 to 32 by axis. Of three sites it is on the one that is lowest at a charge of −2, by 0.25 and 0.42 eV in PBEsol. Its other charges were started only there, and on another site its levels may differ.", "VASP then ran HSE06 on six of the defect's structures and on the perfect cell, with the atoms held. Those are the states that were stable in r²SCAN or might become so, with any other spin that lay lowest in PBEsol but that neither of the two could hold, and the hybrid hasn't tested any other charge. The valence-band top is the perfect cell's highest level, moved by r²SCAN's step from its k-point to the true top, and the gap of 3.7 eV is HSE06's by our DFT code. These values leave out spin–orbit coupling, which narrows the ground state's gap by 0.46 eV.", "Its levels in HSE06 aren't settled, since not every run finished soundly.", "Counting from the valence-band top, the study from r²SCAN's energies, in the same gap, has (0/−1) not settled; (−1/−2) at 0.99 eV; (−2/−4) at 3.22 eV. Not all of that study's levels are settled.", "These further numbers aren't settled. By HSE06's own states, at −2, −3 and −4, the metastable (−3/−4) lies 0.74 eV below the conduction-band bottom, and (−2/−4) lies 0.50 eV below the conduction-band bottom."], "on_the_method": {"known_error": "This sort of defect wasn't checked systematically, but donors' levels deeper than 0.1 eV were 0.3 eV from measured ones on average, and anion vacancies' 0.5 eV."}}, "run_times": {"this_property": ["Our DFT code, r²SCAN single point (16 atoms, 48 k-points): 19 s on 4 vCPUs (AMD EPYC).", "Our DFT code, HSE06 single point with band energies (16 atoms, 48 k-points, bands at 3 k-points): 3.0 min on 16 vCPUs (AMD EPYC).", "Our DFT code, r²SCAN single point with band energies (16 atoms, 100 k-points, bands at 4 k-points): 12 s on 16 vCPUs (AMD EPYC).", "Our DFT code, r²SCAN DFPT Γ-point phonons, permittivity and Born charges with their ground state (16 atoms, 80 k-points, further k-points of its own for the field's response): 92 s on 16 vCPUs (AMD EPYC).", "pydefect, finite-size charge corrections, 33 runs: 2 to 4 s each on 4 vCPUs, summing to 89 s.", "Its runs, timed or not, include those on the perfect crystal, and the semilocal search for the defect's structures."]}}